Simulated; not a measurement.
{"formula": "Y2Ru2Si", "space_group": "C2/c", "property": "optical response and colour of a metal", "method": {"name": "r²SCAN", "program": "dft", "known_error": "In our tests on 21 metals, its reflectance near 633 nm missed the measured one by 4 percentage points in the median, but by 19 to 28 in copper, TiN and AuAl₂, and in an earlier test by 38 in VN."}, "notes": ["The spectrum is that of independent particles, without local fields or spin–orbit coupling. The free electrons' damping isn't calculated, but taken as 0.1 eV. The transitions between bands are smeared by 0.1 eV, and their lifetimes, which would smooth peaks and dips, are left out.", "A reflectance is a flat surface's at normal incidence, and the colour is that of its mirror reflection in daylight. They and ε are means over polarisations. The film is free-standing and has that mean ε, and the sunlight is AM1.5G. The sphere is far smaller than the wavelength, and a value for a range is a mean over photon energy.", "The lowest plasmon is taken as the first energy at which ε₁ rises through zero with an ε₂ under 2, or under 5 if that zero is sharp. The strongest peak of energy loss can lie far higher. Over 8 eV ε₁ often grazes zero, so the plasmon can be many eV wide, and another zero could have counted. Its energy hasn't been tested against measurement."], "values": {"unscreened_plasma_energy_of_free_electrons_eV": 2.2, "least_unscreened_plasma_energy_over_polarisations_eV": 1.66, "polarisation_of_plasmon_and_onset": "in the direction in which the crystal conducts best", "lowest_plasmon_eV": 14.87, "interband_onset_eV": null, "reflectance_percent": {"450 nm": 53, "550 nm": 53, "633 nm": 52, "650 nm": 53}, "permittivity_at_633_nm": {"ε1": 3.6, "ε2": 22}, "interband_ε2": {"0.5 eV": 43, "0.75 eV": 46, "1 eV": 39, "1.25 eV": 30, "1.5 eV": 25, "2 eV": 21, "3 eV": 17, "5 eV": 7.4}, "colour_CIELAB": {"L*": 78, "a*": -1, "b*": 0, "C*": 1}, "sunlight_absorbed_by_an_opaque_piece_percent": 44, "daylight_through_a_10_nm_film_percent": 21, "width_of_hyperbolic_range_eV": 0.0, "absorption_of_a_small_sphere_in_water_um2_per_um3": {"400 to 700 nm": 12, "700 to 1350 nm": 4.5}, "mean_interband_ε2_from_800_to_2500_nm": 37}, "structure": {"cell": {"a": 10.137, "b": 5.451, "c": 7.277, "beta": 102.56}, "sites": [["Y", "8f", 0.1419, 0.1426, 0.1418], ["Ru", "8f", 0.1325, 0.3552, 0.5134], ["Si", "4e", 0, 0.5946, 0.25]], "relaxed_in": "r²SCAN", "starting_structure": "a calculated one from the Alexandria database"}, "ground_state": {"method": "r²SCAN", "program": "dft", "energy_above_hull_meV_per_atom": 43, "magnetic_order": "none"}, "notes_on_the_results": {"notes": ["The free electrons' plasma energy is 2.20 eV (2.9 at 4° from c, 1.9 along b and 1.7 nearly perpendicular to the bc plane). The plasmon is given for light polarised in the direction in which the crystal conducts best. That polarisation's ε₁ first rises through zero at 0.48 eV, but with an ε₂ of 52 that is too damped to count as a plasmon. The lowest zero that is sharp, or has little loss, is the plasmon at 14.87 eV.", "For light polarised in the direction in which the crystal conducts best, the ε₂ of the transitions between bands is already over 1 at 0.3 eV, the lowest energy that is looked at, so no onset is given. A clear window, in which it stays under 1 just above the plasmon, is looked for only where the plasmon lies under 5 eV.", "At 633 nm, by axis, ε is −2.2 + 24i at 23° from c, 4.9 + 20i at 35° from a and 8.2 + 21i along b. Depending on the polarisation, the reflectance runs from 49 to 58%, a contrast of 9 points.", "The absorption of a small sphere of it in water has no strong, clear peak between 0.5 and 5 eV, but rises to 64 μm² per μm³ by 5 eV. The sphere's plasmon needs ε₁ near −3.5 and a small ε₂.", "From 1.69 eV to 3.07 eV, ε₁ is negative for one polarisation and positive for another, and that is the widest of several such stretches. But to count as hyperbolic it has to be larger in size than ε₂ in both, and no such range is 0.05 eV wide. Within that stretch it comes nearest at 2.57 eV, where ε is −5.0 + 18i at 4° from c and 5.7 + 21i along b."]}, "run_times": {"this_property": ["r²SCAN single point with independent-particle optics (10 atoms, 300 k-points, 150-point k-mesh for the optics, 156 bands, k·p interpolation between the k-points): 2.1 min on 4 vCPUs (AMD EPYC)."]}}